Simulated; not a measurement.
{"subject": "cubic BN with O on 3.12% of the N sites (2.7×10²¹ cm⁻³)", "series": ["Dopants on 3.12% of the N sites of cubic BN (2.7×10²¹ cm⁻³)", "O on N in cubic BN"], "host": {"name": "cubic BN", "space_group": "F-43m", "conventional_vectors_ang": {"a": [3.61, 0.0, 0.0], "b": [0.0, 3.61, 0.0], "c": [0.0, 0.0, 3.61]}, "about": "Its lattice was relaxed beforehand in our DFT code, with r²SCAN.", "conduction_edge_at": "X", "valence_edge_at": "Γ"}, "cell": {"about": "One neutral dopant in a periodic cell with the undoped lattice, so the dopants form an ordered array, all of them substitutional, with no pairs, clusters or compensating defects. It doesn't show whether so much can be dissolved, or how much of it would be active in a real sample. In particular, one neutral dopant can't form a negative DX centre by taking another's electron.", "formula": "B32N31O", "nearest_dopants_apart_ang": 7.2, "vectors_ang": [[7.219, 0.0, 0.0], [0.0, 7.219, 0.0], [0.0, 0.0, 7.219]]}, "structure": {"method": "r²SCAN in VASP 6.6.1 (our patched build), on a k-mesh of 4×4×4, shifted off Γ, with our own optimiser. PBEsol first relaxed 6 starts with no symmetry in a cell of 64 atoms: the dopant on its site, with its neighbours moved out or in, with a bond broken in either of two ways, and shaken. r²SCAN then relaxed the lowest few there, each with the symmetry that it nearly had, and the best once more with no symmetry and a bond stretched. A form with less symmetry is taken only if it's lower by about 0.03 eV. In r²SCAN, a dopant whose valence differs from the replaced atom's began with a moment, and unless one is given lost it, or was lower without it. A hybrid's own relaxation, which wasn't run, might trap a carrier that this leaves free. On a k-mesh of 6×6×6, shifted off Γ, the best form's forces were large, so it was relaxed again there.", "site": "N site, beside 4 B", "point_group": "-43m", "keeps_the_site's_symmetry": true, "dopant's_move_ang": 0.0, "bonds_ang": ["B 1.661", "B 1.661", "B 1.661", "B 1.661"], "the_replaced_atom's_bonds_ang": ["B 1.563", "B 1.563", "B 1.563", "B 1.563"], "atoms_near_the_dopant_ang": ["O 0.000 0.000 0.000", "B -0.959 0.959 0.959", "B -0.959 -0.959 -0.959", "B 0.959 0.959 -0.959", "B 0.959 -0.959 0.959", "N -0.003 1.801 1.801", "N 0.003 1.801 -1.802", "N 0.003 -1.802 1.801", "N -0.003 -1.802 -1.802", "N 1.802 -0.003 1.801", "N 1.802 0.003 -1.802", "N 1.802 1.801 -0.003", "N 1.802 -1.802 0.003", "N -1.802 0.003 1.801", "N -1.802 -0.003 -1.802", "N -1.802 1.801 0.003", "N -1.802 -1.802 -0.003", "B -0.903 0.903 -2.707", "B -0.903 2.707 -0.903", "B -0.903 -2.707 0.903", "B -0.903 -0.903 2.707", "B 0.903 0.903 2.707", "B 0.903 2.707 0.903", "B 0.903 -2.707 -0.903", "B 0.903 -0.903 -2.707", "B 2.707 0.903 0.903", "B 2.707 -0.903 -0.903", "B -2.707 0.903 -0.903", "B -2.707 -0.903 0.903"]}, "lattice_strain": {"method": "r²SCAN in VASP 6.6.1 (our patched build): the doped cell's stress, less the undoped cell's and corrected for the plane waves' cutoff and the forces left on its atoms, over the host's stiffness. This is the strain that would free the cell, to first order, averaged over the dopant's orientations. It includes the free carriers' own effect. The bands below are at the undoped lattice, and the gap's further change is the undoped host's under this strain, in r²SCAN.", "known_error": "Against measured lattices, for 17 dopants in Si, Ge, diamond, GaAs, GaSb and two oxides, the median error in the strain over the dopants' density was 0.25 Å³, or 9%, with every sign right, which passed our check. In those oxides, Nb's in SrTiO₃ was 1% too large, and Sn's in In₂O₃ 37% too small. It has no layered host.", "mean_linear_strain_percent": 0.101, "linear_strain_over_the_dopants'_density_ang3": 0.38, "gap's_further_change_eV": -0.004}, "bands": {"method": "Each method is a self-consistent run in VASP 6.6.1 (our patched build) on the structure above, with a Gaussian smearing of 0.08 eV and no spin–orbit coupling. Our own script unfolds its orbitals by projecting them on the host's Bloch states. A doped cell's band edge is where most of the weight of the host's edge state has gone, so the dopant's own states may lie in the gap beyond it. Where the dopant splits degenerate states, an edge or valley is the mean of those that fold onto one k-point of the cell. Changes are from the same cell with no dopant, and an edge's own shift is against the mean potential at the cores of the host's atoms beyond the dopant's neighbours. A share on an atom is that of the weight within all the atoms' spheres. Carriers count as free where over half of their orbital (or 35%, if that gives a whole number of them) lies on the host's few states nearest the edge, or nearly all on its nearest dozen, and the edge itself holds some. Two filled orbitals that share one such state evenly count as one. The plane waves reach 430 eV, with the PAW files B_GW, N_GW and O_GW. The undoped host's Fermi surface for that many carriers comes from fine k-meshes of its primitive cell, in the same method, at 0 K, and gives the rigid bands' values. The unfolded band's shift and slope at 2 pairs of k-points then give the values with the dopant, and those with the same carriers in a uniform background in its place. Those points lie away from the array's Bragg planes, on HSE06's surface for the nearest of 0.5, 1, 2 or 3 carriers in the cell. An ordered array also slows an orbital just by mixing in the host's states that it folds nearby, as a random alloy wouldn't. So the slope is divided by that which the same mixture of up to 14 of the nearest would have in the rigid bands. The Fermi level and the edges keep the array's repulsion between those states, except among nearly level ones, whose mean is taken. The optical mass is ne²/ε₀ωp², with ωp unscreened, so a measured plasma edge lies lower by about √ε∞. It has no enhancement by phonons. None of these functionals has the carriers' dynamical screening, which narrows a real doped crystal's gap, and only the hybrid has part of their exchange. The array folds host states near the conduction edge onto each other, and the dopant's self-consistent potential mixes them. The scattering potential is the root-mean-square matrix element between those that first become nearly level, about 0.00 eV from the edge and 1.74 Å⁻¹ apart, times the cell's volume. Where a second band is nearly level at the same wavevector, the mean includes the element with it too, which may be zero by symmetry. In the Born approximation the rate of scattering between them goes as its square. It isn't a mobility, and says nothing of scattering between other states. It's left out where the dopant mixes them strongly with further levels.", "known_error": "The masses missed our check against measured plasma energies: for 10 pairs of host and dopant, HSE06's median error was 32%, and the meta-GGAs' 19 to 34%. In HSE06, Mo in In₂O₃ got no mass, and counts as a miss. P in Ge was within 1%, Sn in In₂O₃ about 10% too light, C in GaAs 45% too heavy, and Nb in SrTiO₃ 65% too light. Two labs' masses for Al in ZnO themselves differ by a factor of 1.8. The rise of the absorption edge, or of the Fermi level over the valence edge, missed our check: for 10 donors in oxides and GaN, HSE06's was always above the measured one, by a median of 0.24 eV, or 82%, and the meta-GGAs' by 0.23 to 0.29 eV. It had the right order in 39 of the 41 pairs of one lab's samples that differ by over 0.05 eV. The gap's narrowing by carriers missed our check: for Si in β-Ga₂O₃ and Zn in GaAs, HSE06 gave only about 12% of that inferred from measurements, and the meta-GGAs about 5%. In our tests on F in ZnO and Al in Si, a cutoff of 620 eV with finer grids moved the meta-GGAs' change of gap, Fermi level and mass by at most 1%. For Al in 54 atoms of Si, a finer k-mesh moved HSE06's by 3%, 1% and under 1%. The array's shape matters. For 147 dopants in two shapes of cell, scaled to one concentration, r²SCAN's change of gap differed by a median of 0.012 eV (28% of it), and for one in ten by over 0.04 eV, or more than its own size. Between two shapes of cell, for 120 donors and acceptors in r²SCAN, the dopant's effect on the Fermi level differed by a median of 0.006 eV (2% of its depth), and for one in ten by over 0.04 eV (9%). Its effect on the mass differed by under 4% of the mass for nine in ten.", "HSE06, a screened hybrid": {"k_mesh": "3×3×3, through Γ", "spin": "It was run without spin.", "outcome": "Each dopant gives 1 free electron to the host's conduction band, or 2.7×10²¹ cm⁻³.", "undoped_gap_eV": 5.785, "gap_change_eV": -0.093, "conduction_edge": {"shift_eV": -0.216, "weight_kept_percent": 97, "on_the_dopant_percent": 2.5, "split_between": [{"shift_eV": -0.801, "weight_percent": 31}, {"shift_eV": 0.056, "weight_percent": 67}]}, "valence_edge": {"shift_eV": -0.123, "weight_kept_percent": 99, "on_the_dopant_percent": 1.6}, "free_electrons": {"with_the_dopant": {"optical_mass_in_electron_masses": 0.433, "unscreened_plasma_energy_eV": 2.91}, "undoped_in_a_uniform_background": {"gap_change_eV": -0.117, "fermi_level_above_the_conduction_edge_eV": 0.79, "optical_mass_in_electron_masses": 0.419, "unscreened_plasma_energy_eV": 2.96}, "undoped_with_rigid_bands": {"fermi_level_above_the_conduction_edge_eV": 0.762, "optical_mass_in_electron_masses": 0.43, "unscreened_plasma_energy_eV": 2.92, "states_at_the_fermi_level_per_eV_cm3": 5.7e+21}}, "band_at_the_fermi_surface": {"slope_over_the_undoped_band's": 0.99, "at_each_pair_of_k_points": [0.99, 0.99], "with_only_the_seven_nearest_put_down_to_the_array": 0.98, "with_the_array's_own_slowing": 0.92, "weight_kept_percent": 55, "on_the_dopant_percent": 8.6, "mostly_in_its_shell": "s", "on_the_replaced_atom_when_undoped_percent": 1.3}, "scattering_potential_for_electrons_eV_ang3": 110.0, "notes": ["It's given no Fermi level with the dopant, for the reason in another method's note.", "The mass with the dopant is rough, and may change much with the cell, since the band keeps only 55% of its weight at the sampled k-points."]}, "r²SCAN, a meta-GGA": {"k_mesh": "6×6×6, shifted off Γ", "spin": "It was run without spin.", "outcome": "Each dopant gives 1 free electron to the host's conduction band, or 2.7×10²¹ cm⁻³.", "undoped_gap_eV": 4.99, "gap_change_eV": -0.013, "conduction_edge": {"shift_eV": -0.136, "weight_kept_percent": 97, "on_the_dopant_percent": 2.4, "split_between": [{"shift_eV": -0.619, "weight_percent": 31}, {"shift_eV": 0.088, "weight_percent": 67}]}, "valence_edge": {"shift_eV": -0.123, "weight_kept_percent": 99, "on_the_dopant_percent": 1.7}, "free_electrons": {"with_the_dopant": {"optical_mass_in_electron_masses": 0.463, "unscreened_plasma_energy_eV": 2.81}, "undoped_in_a_uniform_background": {"gap_change_eV": -0.023, "fermi_level_above_the_conduction_edge_eV": 0.743, "optical_mass_in_electron_masses": 0.441, "unscreened_plasma_energy_eV": 2.88}, "undoped_with_rigid_bands": {"fermi_level_above_the_conduction_edge_eV": 0.741, "optical_mass_in_electron_masses": 0.442, "unscreened_plasma_energy_eV": 2.88, "states_at_the_fermi_level_per_eV_cm3": 5.8e+21}, "rigid_bands'_change_with_spin_orbit_coupling": {"fermi_level's_depth_eV": 0.0, "optical_mass_percent": 0}}, "band_at_the_fermi_surface": {"slope_over_the_undoped_band's": 0.95, "at_each_pair_of_k_points": [0.95, 0.95], "with_only_the_seven_nearest_put_down_to_the_array": 0.94, "with_the_array's_own_slowing": 0.89, "weight_kept_percent": 58, "on_the_dopant_percent": 8.3, "mostly_in_its_shell": "s", "on_the_replaced_atom_when_undoped_percent": 1.2}, "scattering_potential_for_electrons_eV_ang3": 87.0, "notes": ["It's given no Fermi level with the dopant, since the sampled k-points put it 0.46 eV into the band, but the cell's own k-mesh 0.65 eV.", "The mass with the dopant is rough, and may change much with the cell, since the band keeps only 58% of its weight at the sampled k-points."]}, "TASK, a meta-GGA made for band gaps": {"k_mesh": "6×6×6, shifted off Γ", "spin": "It was run without spin.", "outcome": "Each dopant gives 1 free electron to the host's conduction band, or 2.7×10²¹ cm⁻³.", "undoped_gap_eV": 5.444, "gap_change_eV": -0.027, "conduction_edge": {"shift_eV": -0.159, "weight_kept_percent": 98, "on_the_dopant_percent": 2.3, "split_between": [{"shift_eV": -0.655, "weight_percent": 31}, {"shift_eV": 0.075, "weight_percent": 67}]}, "valence_edge": {"shift_eV": -0.132, "weight_kept_percent": 99, "on_the_dopant_percent": 1.6}, "free_electrons": {"with_the_dopant": {"optical_mass_in_electron_masses": 0.432, "unscreened_plasma_energy_eV": 2.91}, "undoped_in_a_uniform_background": {"gap_change_eV": -0.06, "fermi_level_above_the_conduction_edge_eV": 0.79, "optical_mass_in_electron_masses": 0.418, "unscreened_plasma_energy_eV": 2.96}, "undoped_with_rigid_bands": {"fermi_level_above_the_conduction_edge_eV": 0.785, "optical_mass_in_electron_masses": 0.42, "unscreened_plasma_energy_eV": 2.95, "states_at_the_fermi_level_per_eV_cm3": 5.5e+21}}, "band_at_the_fermi_surface": {"slope_over_the_undoped_band's": 0.97, "at_each_pair_of_k_points": [0.97, 0.97], "with_only_the_seven_nearest_put_down_to_the_array": 0.96, "with_the_array's_own_slowing": 0.92, "weight_kept_percent": 61, "on_the_dopant_percent": 7.5, "mostly_in_its_shell": "s", "on_the_replaced_atom_when_undoped_percent": 1.2}, "scattering_potential_for_electrons_eV_ang3": 91.0, "notes": ["It's given no Fermi level with the dopant, since the sampled k-points put it 0.52 eV into the band, but the cell's own k-mesh 0.70 eV.", "The mass with the dopant is rough, and may change much with the cell, since the band keeps only 61% of its weight at the sampled k-points."]}, "LAK, a meta-GGA made for gaps and bonding": {"k_mesh": "6×6×6, shifted off Γ", "spin": "It was run without spin.", "outcome": "Each dopant gives 1 free electron to the host's conduction band, or 2.7×10²¹ cm⁻³.", "undoped_gap_eV": 5.528, "gap_change_eV": -0.04, "conduction_edge": {"shift_eV": -0.161, "weight_kept_percent": 97, "on_the_dopant_percent": 2.4, "split_between": [{"shift_eV": -0.693, "weight_percent": 31}, {"shift_eV": 0.083, "weight_percent": 67}]}, "valence_edge": {"shift_eV": -0.121, "weight_kept_percent": 99, "on_the_dopant_percent": 1.7}, "free_electrons": {"with_the_dopant": {"optical_mass_in_electron_masses": 0.47, "unscreened_plasma_energy_eV": 2.79}, "undoped_in_a_uniform_background": {"gap_change_eV": -0.047, "fermi_level_above_the_conduction_edge_eV": 0.725, "optical_mass_in_electron_masses": 0.447, "unscreened_plasma_energy_eV": 2.86}, "undoped_with_rigid_bands": {"fermi_level_above_the_conduction_edge_eV": 0.721, "optical_mass_in_electron_masses": 0.449, "unscreened_plasma_energy_eV": 2.86, "states_at_the_fermi_level_per_eV_cm3": 6e+21}}, "band_at_the_fermi_surface": {"slope_over_the_undoped_band's": 0.96, "at_each_pair_of_k_points": [0.96, 0.96], "with_only_the_seven_nearest_put_down_to_the_array": 0.94, "with_the_array's_own_slowing": 0.87, "weight_kept_percent": 55, "on_the_dopant_percent": 8.6, "mostly_in_its_shell": "s", "on_the_replaced_atom_when_undoped_percent": 1.2}, "scattering_potential_for_electrons_eV_ang3": 96.0, "notes": ["It's given no Fermi level with the dopant, since the sampled k-points put it 0.40 eV into the band, but the cell's own k-mesh 0.62 eV.", "The mass with the dopant is rough, and may change much with the cell, since the band keeps only 55% of its weight at the sampled k-points."]}, "agreement": "The methods agree on the number of free carriers. At the undoped lattice the gap narrows in HSE06, r²SCAN, TASK and LAK. Against the rigid bands', the optical mass changes by no more than 8% in HSE06, r²SCAN, TASK and LAK."}, "run_times": ["PBEsol relaxation of a doped cell in VASP, 6 runs (64 atoms): 121 to 256 s each on 8 vCPUs (AMD EPYC, Intel Xeon).", "r²SCAN relaxation of a doped cell in VASP (64 atoms): 177 s on 8 vCPUs (AMD EPYC).", "r²SCAN relaxation of a doped cell in VASP (64 atoms): 1,395 s on 32 vCPUs (AMD EPYC).", "r²SCAN bands of the doped cell in VASP, 2 runs (64 atoms): 303 to 315 s each on 8 vCPUs (AMD EPYC).", "r²SCAN stress of the doped cell in VASP, 2 runs (64 atoms): 256 to 342 s each on 8 vCPUs (AMD EPYC, Intel Xeon).", "r²SCAN stress of the undoped cell in VASP (64 atoms): 207 s on 16 vCPUs (AMD EPYC).", "r²SCAN relaxation of a doped cell in VASP (64 atoms): 161 s on 16 vCPUs (Intel Xeon).", "r²SCAN bands of the undoped cell in VASP (64 atoms): 329 s on 8 vCPUs (AMD EPYC).", "r²SCAN bands of the undoped cell with carriers in a uniform background in VASP (64 atoms): 298 s on 8 vCPUs (AMD EPYC).", "TASK bands of the doped cell in VASP (64 atoms): 253 s on 8 vCPUs (AMD EPYC).", "TASK bands of the undoped cell in VASP (64 atoms): 276 s on 8 vCPUs (AMD EPYC).", "TASK bands of the undoped cell with carriers in a uniform background in VASP (64 atoms): 356 s on 8 vCPUs (Intel Xeon).", "LAK bands of the doped cell in VASP (64 atoms): 288 s on 8 vCPUs (AMD EPYC).", "LAK bands of the undoped cell in VASP (64 atoms): 394 s on 8 vCPUs (Intel Xeon).", "LAK bands of the undoped cell with carriers in a uniform background in VASP (64 atoms): 494 s on 8 vCPUs (Intel Xeon).", "HSE06 bands of the doped cell in VASP (64 atoms): 1,399 s on 32 vCPUs (AMD EPYC).", "HSE06 bands of the undoped cell in VASP (64 atoms): 1,165 s on 32 vCPUs (AMD EPYC).", "HSE06 bands of the undoped cell with carriers in a uniform background in VASP (64 atoms): 923 s on 32 vCPUs (Intel Xeon)."]}